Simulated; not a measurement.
{"formula": "Y3BiO6", "space_group": "Cmc2_1", "property": "spontaneous polarisation and its reversal", "method": {"name": "r²SCAN, by the Berry phase along a path from a relaxed non-polar structure, at 0 K", "program": "The DFT code, with our own scripts for that structure, the path, the branch and the barrier", "known_error": "In our tests on 22 ferroelectric phases, the polarisation at 0 K was typically 28% from the one measured at finite temperature and usually too high, by half or more in all five with barriers under 5 meV per atom. At worst it was 6.6 times the measured one in SrBi₂Ta₂O₉ and 3.5 times in Sn₂P₂S₆, or 1.9 and 2.3 times other published values, which we took up only after seeing those misses. No measurement tests the barrier or the field."}, "notes": ["The polarisation is the change from the reference, a non-polar structure halfway to the reversed crystal, on the one branch that the Berry phase follows over 7 points of a path from there to the crystal, which are interpolated and not relaxed. It is the charge that this route carries, and one that moves other atoms, or turns whole molecules, can give another size or the opposite sign.", "The reference was relaxed with its symmetry held, and is given with its own axes, origin and order of sites.", "The reference is the top of the path. Another route could be easier.", "The ideal field comes from the path's steepest slope of the energy against the polarisation, with the whole crystal turning over at once. Real crystals switch at far lower fields, by moving the walls between domains, if they don't break down first.", "Of five far references that were found, DFT was given only the two that a learned potential, PET-OMat, chose after relaxing each itself. No value here is the potential's.", "References were sought only in the crystal's primitive cell. An antipolar order that needs a larger cell wasn't tried, and could lie far lower, even below the crystal.", "Where a cation has a lone pair, as Pb, Bi and Sn can, r²SCAN can greatly overstate the polar distortion, as it did in PbTiO₃ and Sn₂P₂S₆.", "Spin–orbit coupling, which the path leaves out, may narrow the gap along it, and if it closes the gap the polarisation doesn't hold.", "Beside a near reference, a far one is taken for the top of the polar well only where a firm path with a low barrier leads to it.", "The remaining notes are on the crystal's structure and ground state.", "With spin–orbit coupling a gap in r²SCAN is usually too narrow, so it needn't be nearer the real one than the gap without."], "caution": "Some of these results are doubtful; see the notes after them.", "structure": {"cell": {"a": 8.876, "b": 11.233, "c": 5.795}, "sites": [["Y", "4a", 0, 0.0999, 0], ["Y", "8b", 0.1956, 0.3942, 0.0501], ["Bi", "4a", 0, 0.3213, 0.5672], ["O", "4a", 0, 0.2788, 0.165], ["O", "4a", 0, 0.4783, 0.8132], ["O", "8b", 0.1629, 0.0196, 0.2705], ["O", "8b", 0.1678, 0.2321, 0.7713]], "relaxed_in": "r²SCAN", "starting_structure": "a calculated one from the Alexandria database"}, "values": {"spontaneous_polarisation_μC_per_cm2": 36.9, "switching_barrier_upper_bound_meV_per_atom": 109, "polar_well_depth_upper_bound_meV_per_atom": 109, "ideal_switching_field_upper_bound_MV_per_cm": 71.8, "its_components_along_the_axes_μC_per_cm2": {"c": 36.9}, "quanta_between_branches_μC_per_cm2": {"c": 32.1}, "shifts_along_the_polarisation_Å": {"Y1": -0.06, "Y2": 0.23, "Bi": 0.33, "O1": -0.44, "O2": 0.31, "O3": 0.06, "O4": 0.01}, "reference_band_gap_eV": 1.01, "reference_energy_above_the_crystal_meV_per_atom": 109, "reference_structure": {"space_group": "C2/c", "cell": {"a": 8.945, "b": 11.373, "c": 5.719, "beta": 96.57}, "sites": [["Y", "4e", 0, 0.4083, 0.25], ["Y", "8f", 0.2138, 0.1164, 0.2732], ["Bi", "4e", 0, 0.832, 0.25], ["O", "4a", 0, 0, 0], ["O", "4c", 0.25, 0.25, 0], ["O", "8f", 0.1049, 0.2662, 0.4808], ["O", "8f", 0.1607, 0.4863, 0.9969]]}}, "ground_state": {"method": "r²SCAN", "program": "dft", "energy_above_hull_meV_per_atom": 96, "magnetic_order": "none"}, "notes_on_the_results": {"notes": ["The shifts of the crystal's sites run from the reference to the crystal, and are measured from the mean of the O atoms. The largest shift in any direction is 0.87 Å, of O.", "The path has a gap at every point that was calculated.", "Another reference, in space group Cmcm, lies 250 meV per atom above the crystal. Its unrelaxed path's barrier is 250 meV per atom. By that route the polarisation would be 4.8 μC/cm² along +c, since other atoms end in other places, and so more or less charge is carried across the crystal.", "The search went on to far references, which take a large shear, or a shift of over 1.2 Å for some atom or 0.56 Å as a root mean square. Their paths' values are printed only for comparison, since a real crystal may well not switch by so long a route.", "A far one, in space group Cmcm, lies 225 meV per atom above the crystal. Its unrelaxed path's barrier is 225 meV per atom, and it carries 124 μC/cm².", "A far one, in space group P2_1/c, lies 29.6 meV per atom above the crystal. Its unrelaxed path's barrier is 454 meV per atom, and it carries 59.5 μC/cm².", "The remaining notes are on the crystal's structure and ground state.", "Without spin–orbit coupling, a wide gap in r²SCAN of an oxide of Bi is typically within about 10% of the measured edge of absorption."]}, "run_times": {"this_property": ["r²SCAN relaxation, 9 runs (20 atoms): from 6 s (36 k-points, 2 steps) to 21 s (36 k-points, 16 steps) on 16 vCPUs (AMD EPYC), summing to 1.9 min.", "r²SCAN relaxation (20 atoms, 32 k-points, 5 steps): 17 s on 4 vCPUs (AMD EPYC).", "r²SCAN single point, 3 runs (20 atoms): from 12 s (144 k-points) to 13 s (150 k-points) on 16 vCPUs (AMD EPYC), summing to 37 s.", "r²SCAN single point, 2 runs (20 atoms): 24 s (120 k-points) and 28 s (160 k-points) on 4 vCPUs (AMD EPYC).", "r²SCAN single point with band energies, 6 runs (20 atoms): from 10 s (36 k-points, bands at 32 k-points) to 13 s (32 k-points, bands at 39 k-points) on 16 vCPUs, summing to 70 s.", "r²SCAN single point with band energies, 7 runs (20 atoms): from 10 s (30 k-points, bands at 5 k-points) to 18 s (32 k-points, bands at 20 k-points) on 4 vCPUs (AMD EPYC), summing to 1.7 min.", "r²SCAN single point with Berry-phase polarisation, 27 runs (20 atoms): from 10 s to 29 s (both of those: 150 k-points) on 16 vCPUs (AMD EPYC), summing to 7.1 min.", "r²SCAN single point with Berry-phase polarisation, 7 runs (20 atoms, 150 k-points): 24 to 40 s each on 4 vCPUs (AMD EPYC), summing to 4.3 min.", "The learned potential PET-OMat, screening of polarisation-switching paths (20 atoms, 5 paths): 40 s on 4 vCPUs (AMD EPYC).", "Together these used 3.4 vCPU-hours."]}}